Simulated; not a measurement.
{"formula": "Ag2WO4", "space_group": "Pnnm", "property": "the electronic and static permittivities, Born charges and optical vibrations at Γ", "method": {"name": "the dielectric response, starting from the crystal as relaxed in B3LYP", "program": "our DFT code", "run_in": "B3LYP", "as_run": ["Our DFT code calculated the response to a field and the vibrations at Γ by perturbation theory in B3LYP, for the relaxed crystal. The force constants come from a coarser k-mesh than usual, and are corrected by the change that r²SCAN shows between the two."], "by_quantity": ["birefringence: B3LYP, of the electrons alone, at long wavelengths; in size", "refractive index: B3LYP, of the electrons alone, at long wavelengths"], "in_general": "Perturbation theory gives the electronic permittivity and, except in most magnets, the Born charges. Where it can't take the ground state's functional, another stands in. Harmonic vibrations give the ions' part. Against measurements, r²SCAN's electronic permittivity was typically 5% off (HSE06's 2%), at worst 31% high or 66% low, and the top frequency 3%. Across 120 crystals, r²SCAN's static permittivity was typically 4% off below 20, and 21% above. Our DFT code gives the electrons' response and force constants. A repeat uses VASP. Our own scripts take slopes where runs give only forces or Berry phases, impose symmetry and sum rules, find the modes, and apply Gonze and Lee's formulas."}, "notes": ["Our DFT code calculated the response to a field and the vibrations at Γ by perturbation theory in B3LYP, for the relaxed crystal. The force constants come from a coarser k-mesh than usual, and are corrected by the change that r²SCAN shows between the two."], "caution": "Some of these results are doubtful; see the notes after them.", "values": {"electronic_permittivity": 4.28, "static_permittivity": 21.4, "refractive_index": 2.069, "birefringence": 0.076, "lowest_optical_vibration_at_Γ_in_cm⁻¹": -15, "highest_vibration_at_Γ_without_the_longitudinal_shift_in_cm⁻¹": 901, "highest_vibration_at_Γ_with_the_longitudinal_shift_in_cm⁻¹": 904}, "structure": {"cell": {"a": 5.969, "b": 10.562, "c": 13.291}, "sites": [["Ag", "2a", 0, 0, 0], ["Ag", "2c", 0, 0.5, 0], ["Ag", "4e", 0, 0, 0.3076], ["Ag", "8h", 0.0091, 0.2534, 0.1641], ["W", "4f", 0, 0.5, 0.3629], ["W", "4g", 0.4975, 0.7375, 0], ["O", "4g", 0.2614, 0.3642, 0], ["O", "4g", 0.3429, 0.9126, 0], ["O", "8h", 0.1643, 0.177, 0.3964], ["O", "8h", 0.1794, 0.6429, 0.396], ["O", "8h", 0.1911, 0.4239, 0.2796]], "relaxed_in": "B3LYP", "starting_structure": "a calculated one from the Materials Project"}, "notes_on_the_results": {"notes": ["Electronic permittivity ε∞, with the ions held: 4.46 along a, 4.24 along b and 4.15 along c, with a mean of 4.28. Well below the gap and above the vibrations, the mean gives a refractive index of 2.069, and the birefringence is 0.076.", "Born charges in e, as means over directions, with their range over an element's sites: Ag +1.29 to +1.49, W +5.68 to +5.94, O −2.37 to −2.03.", "Static permittivity, with the ions free and the cell held: 13.7 along a, 23.8 along b and 26.6 along c, with a mean of 21.4. Of the 17.1 that the ions add to the mean, 2.77 comes from the vibration at 42 cm⁻¹ (kinetic energy 92% Ag), 2.25 from that at 70 cm⁻¹ (74% Ag, 14% W and 12% O) and 1.75 from that at 40 cm⁻¹ (74% Ag and 20% W). No mean frequency of the polar vibrations is given, since the lowest vibration came out imaginary.", "Optical vibrations at Γ, without the longitudinal shift, run from 15i to 901 cm⁻¹, and number 165. Other imaginary ones lie at 9i cm⁻¹. The lowest one's kinetic energy is 37% W, 34% Ag and 29% O, and the highest one's 96% O. With the field that a long polar wave brings, the highest frequency in any direction is 904 cm⁻¹.", "The lowest frequency is too near zero to tell whether the crystal would distort, since for such a vibration a real one under 20 cm⁻¹ can't be told from an imaginary one.", "By site, the lowest vibration's kinetic energy is 31% Ag3, 25% W2, 13% O5, 13% W1 and 11% O3."], "on_the_method": {"caveats": ["No mean frequency of the polar vibrations is given, since the lowest vibration came out imaginary.", "Other imaginary ones lie at 9i cm⁻¹.", "The lowest frequency is too near zero to tell whether the crystal would distort, since for such a vibration a real one under 20 cm⁻¹ can't be told from an imaginary one."]}}, "run_times": {"this_calculation": ["Our DFT code, B3LYP DFPT Γ-point phonons with their ground state (56 atoms, 6 k-points): 3.0 h on 32 vCPUs (AMD EPYC).", "Our DFT code, r²SCAN DFPT Γ-point phonons with their ground state, 2 runs (56 atoms): 4.7 min (6 k-points) and 7.7 min (24 k-points) on 16 vCPUs.", "Our DFT code, B3LYP single point (56 atoms, 8 k-points): 89 s on 16 vCPUs (AMD EPYC).", "Our DFT code, B3LYP DFPT permittivity and Born charges with their ground state (56 atoms, 8 k-points): 38 min on 32 vCPUs (AMD EPYC).", "Together these used 119 vCPU-hours."]}}